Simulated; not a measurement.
{"formula": "Rb2K2ZnAs2", "space_group": "R-3m", "property": "orbital make-up of the electronic states", "method": {"name": "r²SCAN+rVV10, with Löwdin's projections of the states", "program": "our DFT code", "known_error": "In our tests on 61 crystals, our DFT code and VASP agreed within 0.05 eV on a centre and 1 point on a share nine times in ten, but another choice of orbitals often changes a share by 10 to 60% of itself, and typically moves a centre by 0.1 eV, or by 0.3 for an early metal's d and 0.7 for a metal's p."}, "notes": ["Our DFT code projects the states on free atoms' orbitals, made orthogonal by Löwdin's method, and our own script averages over energy, so counts and shares are approximate.", "A shell's centre is the mean energy of the middle 80% of its filled states, over all its element's atoms, and its marks are the means around their 10% and 90% points. Its count includes its share of the bonds, so a formally empty shell has one too.", "In our tests against measurement (in arXiv:1505.05245 and arXiv:2007.11150), r²SCAN put the d states of Zn and Cd 1.6 to 3.2 eV too high.", "Energies are from the valence-band top, and states are counted down to −17 eV. A shell may have gaps between its marks, so its centre is a mean and needn't be a level. Weight in a distant band can pull a mark far out, and the centre too.", "The shares of the highest filled and the lowest empty state are means over any states that are degenerate with them. Those within 0.3 eV can differ, since a flatter band nearby can outweigh that state.", "These states are calculated without spin–orbit coupling, which would split Rb 4p."], "caution": "Some of these results are doubtful; see the notes after them.", "values": {"filled_shells": {"Rb 4p": {"electrons_per_atom": 6.0, "centre_eV": -11.84, "lower_mark_eV": -12.0, "upper_mark_eV": -11.7}, "K 3p": {"electrons_per_atom": 6.0, "centre_eV": -14.44, "lower_mark_eV": -14.5, "upper_mark_eV": -14.4}, "Zn 3d": {"electrons_per_atom": 10.0, "centre_eV": -6.68, "lower_mark_eV": -6.8, "upper_mark_eV": -6.5}, "As 4s": {"electrons_per_atom": 1.8, "centre_eV": -9.27, "lower_mark_eV": -9.8, "upper_mark_eV": -6.8}, "As 4p": {"electrons_per_atom": 4.7, "centre_eV": -0.8, "lower_mark_eV": -2.5, "upper_mark_eV": -0.1}}, "shares_within_0.3_eV_of_the_valence_band_top_percent": {"As 4p": 91, "Zn 3d": 1, "the rest": 7}, "shares_within_0.3_eV_of_the_conduction_band_bottom_percent": {"As 4s": 19, "As 4p": 9, "Zn 3d": 1, "the rest": 71}, "shares_of_the_highest_filled_state_percent": {"As 4p": 94, "Zn 3d": 1, "the rest": 5}, "shares_of_the_lowest_empty_state_percent": {"As 4s": 21, "As 4p": 4, "Zn 3d": 1, "the rest": 74}}, "structure": {"cell": {"a": 5.863, "c": 26.546}, "sites": [["Rb", "6c", 0, 0, 0.381], ["K", "6c", 0, 0, 0.2087], ["Zn", "3a", 0, 0, 0], ["As", "6c", 0, 0, 0.086]], "relaxed_in": "r²SCAN+rVV10", "starting_structure": "a calculated one, made by putting other elements into a structure from the Materials Project or the Crystallography Open Database and relaxing it with the learned potential PET-OMat"}, "ground_state": {"method": "r²SCAN+rVV10", "program": "our DFT code", "energy_above_hull_meV_per_atom": 6, "magnetic_order": "none"}, "notes_on_the_results": {"notes": ["The highest energy at which Rb 4p holds most of the states is −11.70 eV, and the next band begins 1.80 eV above that. The highest energy at which K 3p holds most of the states is −14.35 eV, and the next band begins 2.35 eV above that.", "The rest of the states lies in shells that aren't named, such as most elements' outer s, or in no orbital, as between the atoms. At the conduction-band bottom it is so large that the named shells are a poor description. Most metals' empty p shells aren't projected on, so their neighbours' counts and shares take in part of that weight.", "The remaining notes are on the crystal's structure and ground state.", "At its size, the gap in r²SCAN+rVV10 is typically 20 to 40% too narrow, by our tests, and can be under half the real one."]}, "run_times": {"this_property": ["Our DFT code, r²SCAN+rVV10 single point with density of states (7 atoms, 5×5×5 k-mesh, 11×11×11 k-mesh for the density of states): 12 s on 16 vCPUs (AMD EPYC)."]}}